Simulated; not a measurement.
{"formula": "Ca2SnS3", "space_group": "Immm", "property": "elastic stiffness", "method": {"name": "r²SCAN, from the stresses under strains of about 1% with the atoms relaxed, at 0 K", "program": "dft", "known_error": "In our tests of r²SCAN on semiconductors and insulators without moments, the bulk modulus was typically 6% from the measured one (167 crystals), and the shear modulus 4%, mostly too high (57)."}, "notes": ["The constants are the independent ones, in Voigt's notation, with x along a and y in the plane of a and b.", "The first three moduli are a polycrystal's, as Hill's means of Reuss's and Voigt's bounds, and they give the sound speeds and the Debye temperature. The hydrostatic bulk modulus is a single crystal's, in the limit of zero pressure. The minimum conductivity is Cahill's estimate of what vibrations alone would carry in the same solid fully disordered, at high temperature, and isn't the crystal's.", "An elastically stable crystal can still have unstable vibrations.", "The values leave out spin–orbit coupling.", "The remaining notes are on the crystal's structure and ground state.", "The gap in r²SCAN is typically 20 to 30% too narrow, by our tests."], "structure": {"cell": {"a": 4.057, "b": 5.744, "c": 12.265}, "sites": [["Ca", "4i", 0, 0, 0.3345], ["Sn", "2a", 0, 0, 0], ["S", "2d", 0.5, 0, 0.5], ["S", "4j", 0.5, 0, 0.1721]], "relaxed_in": "r²SCAN", "starting_structure": "a calculated one from the Alexandria database"}, "values": {"bulk_modulus_GPa": 60.0, "shear_modulus_GPa": 35.9, "young_modulus_GPa": 89.8, "poisson_ratio": 0.25, "elastically_stable": true, "elastic_constants_GPa": {"C11": 104, "C12": 22.1, "C13": 50.0, "C22": 137, "C23": 22.9, "C33": 109, "C44": 25.1, "C55": 56.3, "C66": 25.5}, "density_g_per_cm3": 3.43, "hydrostatic_bulk_modulus_GPa": 60.0, "bulk_modulus_bounds_GPa": [60.0, 60.0], "shear_modulus_bounds_GPa": [33.4, 38.4], "universal_anisotropy_index": 0.75, "bulk_over_shear_modulus": 1.67, "young_moduli_along_x_y_z_GPa": [80.3, 131, 84.3], "linear_compressibilities_along_x_y_z_per_TPa": [5.89, 5.46, 5.3], "longitudinal_sound_speed_km_per_s": 5.61, "transverse_sound_speed_km_per_s": 3.24, "mean_sound_speed_km_per_s": 3.59, "debye_temperature_K": 372, "minimum_lattice_thermal_conductivity_W_per_m_K": 0.81}, "ground_state": {"method": "r²SCAN", "program": "dft", "energy_above_hull_meV_per_atom": 54, "magnetic_order": "none"}, "run_times": {"this_property": ["r²SCAN relaxation in a fixed cell for the elastic constants, 6 runs (6 atoms, 135 k-points): from 12 s (1 step) to 19 s (3 steps) on 4 vCPUs (AMD EPYC), summing to 87 s."]}}